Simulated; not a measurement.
{"formula": "Y2Ni3IrSi4", "space_group": "P-4m2", "property": "Bader charges", "method": {"name": "r²SCAN, with Bader's analysis of the density", "program": "our DFT code", "known_error": "In our tests on over 100 crystals, our DFT code's and VASP's mean charges of an element differed by 0.01 e in the median, and by about 0.3 e at most, in perchlorates, where our DFT code's match a calculation with all the electrons."}, "notes": ["Sites are numbered by element in the order of the structure's list, and are given only where an element's atoms differ by 0.05 e or more.", "A Bader charge is not an oxidation state: in a salt it's usually smaller, and in an alloy it also counts how the atoms share the space.", "Our own script averages the atoms' charges, and gives any maximum of the density on a bond between two like atoms of a non-metal or metalloid to those atoms.", "Electrons between the atoms, as in an electride, count as an atom's unless the density has a maximum there.", "The values leave out spin–orbit coupling."], "structure": {"cell": {"a": 3.931, "c": 9.707}, "sites": [["Y", "2g", 0, 0.5, 0.259], ["Ni", "1a", 0, 0, 0], ["Ni", "2g", 0, 0.5, 0.6237], ["Ir", "1b", 0.5, 0.5, 0], ["Si", "1c", 0.5, 0.5, 0.5], ["Si", "1d", 0, 0, 0.5], ["Si", "2g", 0, 0.5, 0.8611]], "relaxed_in": "r²SCAN", "starting_structure": "a calculated one from the Alexandria database"}, "values": {"mean_charges_e": {"Y": 1.74, "Ni": -0.81, "Ir": -1.95, "Si": 0.22}, "charges_of_unlike_sites_e": {"Ni1": -0.28, "Ni2": -1.07, "Si1": 0.08, "Si2": 0.1, "Si3": 0.36}, "mean_basin_volumes_Å3": {"Y": 14.1, "Ni": 14.5, "Ir": 22.9, "Si": 13.9}}, "ground_state": {"method": "r²SCAN", "program": "our DFT code", "energy_above_hull_meV_per_atom": 0, "magnetic_order": "none"}, "run_times": {"this_property": ["Our DFT code, r²SCAN single point with Bader charges (10 atoms, 588 k-points): 59 s on 4 vCPUs (AMD EPYC)."]}}